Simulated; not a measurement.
{"formula": "Ag", "space_group": "P6_3/mmc", "property": "shifts of the vibrations at Γ with pressure", "method": {"name": "harmonic modes at Γ, from force constants by perturbation theory in r²SCAN, in cells with 2% less and more volume, with the shape and atoms relaxed", "program": "The DFT code, with our own scripts for the modes and their slopes", "known_error": "In our only test on a metal, Sb, the slope was nearly twice the measured one, while in 14 insulators without moments, half of 62 measured slopes, all under 10 cm⁻¹ per GPa, were met within 0.4."}, "notes": ["A Grüneisen parameter is −d ln ν/d ln V, and a slope is that times the frequency over the bulk modulus, both at zero pressure and 0 K.", "In our tests, two codes' Grüneisen parameters differed by up to 0.15 for lines above 170 cm⁻¹, and mostly by up to 0.4 for those from 90 to 150, and none under 90 was compared. For a line near 90 cm⁻¹ that pressure softens fast, they were −5.9 and −4.4.", "The k-points can move a metal's low modes far: in our tests a denser mesh raised one by half in one metal, and made a large imaginary one real in another."], "structure": {"cell": {"a": 2.898, "c": 4.764}, "sites": [["Ag", "2c", "1/3", "2/3", 0.25]], "relaxed_in": "r²SCAN", "starting_structure": "a measured one from the Crystallography Open Database"}, "values": {"highest_mode_slope_cm-1_per_GPa": 4.4, "highest_mode_gruneisen_parameter": 2.8, "least_gruneisen_parameter_of_modes_from_50_cm-1": 2.2, "modes": [{"frequency_cm-1": 66, "symmetry": "E2g", "allowed_in": "Raman", "gruneisen_parameter": 2.2, "slope_cm-1_per_GPa": 1.4}, {"frequency_cm-1": 164, "symmetry": "B1g", "allowed_in": "neither Raman nor infrared", "gruneisen_parameter": 2.8, "slope_cm-1_per_GPa": 4.4}], "bulk_modulus_GPa": 103, "percent_change_of_axes_for_1_percent_of_volume": {"a": 0.34, "c": 0.32}}, "measured": ["Measured on Ag (Fm-3m): bulk modulus 104 GPa (300 K).", "Measured on Ag (fcc, Fm-3m): bulk modulus 100.7 GPa.", "Measured on Ag (fcc, Fm-3m): bulk modulus 100 GPa."], "ground_state": {"method": "r²SCAN", "program": "dft", "energy_above_hull_meV_per_atom": 4, "magnetic_order": "none"}, "notes_on_the_results": {"notes": ["A separate calculation of its harmonic spectrum, by frozen waves, found no imaginary mode at its own wavevectors.", "The remaining notes are on the crystal's structure and ground state.", "r²SCAN puts another form of this element lower, and its energy above the hull is measured from that."]}, "run_times": {"this_property": ["r²SCAN relaxation in a fixed cell, 5 runs (2 atoms, 7,406 k-points, 1 step): 11 to 12 s each on 4 vCPUs (AMD EPYC), summing to 57 s.", "r²SCAN DFPT Γ-point phonons with their ground state, 3 runs (2 atoms, 7,406 k-points): 60 to 76 s each on 16 vCPUs (AMD EPYC), summing to 3.3 min.", "Together these used 57 vCPU-minutes."]}}